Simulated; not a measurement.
{"series": "Br on Te in 2H-MoTe₂", "what_changes": "the dopant's concentration, and with it the shape of its ordered array", "about": "These values are gathered from the members' own records, and the series may have further members that aren't given here. A pair of members is compared in the methods that have both. The methods disagree on it if two put it in opposite orders, each by more than any stated margin, and it's otherwise too close to tell if one is within that margin. Signs are counted likewise. A percentage is null where the mean size is within the margin. Agreement between methods doesn't show that they're right.", "quantities": [{"quantity": "free electrons for each dopant, with holes negative", "methods_and_checks": ["Plane-wave PAW calculations in VASP 6.6.1 (our patched build) of ordered supercells with the undoped lattice, on r²SCAN's structures (with rVV10 in a layered host), with no spin–orbit coupling. Our own script unfolds their bands onto the host's."], "members": [{"member": "1% of the Te sites (2.6×10²⁰ cm⁻³)", "note": "It lowers its site's symmetry to the point group m. Another site or form lies close, and the other methods might prefer it. In r²SCAN, TASK and LAK it has a moment. In r²SCAN, TASK and LAK other states lie between the host's edges, so the cell's own gap is narrower.", "TASK": 0.0, "LAK": 0.0}, {"member": "1.56% of the Te sites (4.1×10²⁰ cm⁻³)", "note": "Another site or form lies close, and the other methods might prefer it. In TASK it has a moment. In TASK a band edge isn't well defined.", "TASK": 1.0, "LAK": 1.0}, {"member": "2.08% of the Te sites (5.4×10²⁰ cm⁻³)", "note": "It lowers its site's symmetry to the point group m. Another site or form lies close, and the other methods might prefer it. In r²SCAN, TASK and LAK it has a moment. In r²SCAN, TASK and LAK other states lie between the host's edges, so the cell's own gap is narrower.", "TASK": 0.0, "LAK": 0.0}, {"member": "6.25% of the Te sites (1.6×10²¹ cm⁻³)", "note": "It lowers its site's symmetry to the point group m. Another site or form lies close, and the other methods might prefer it. In HSE06, r²SCAN, TASK and LAK it has a moment. In r²SCAN its carriers are neither clearly free nor clearly bound. In HSE06, r²SCAN, TASK and LAK a band edge isn't well defined.", "HSE06": 0.0, "TASK": 0.0, "LAK": 0.0}]}, {"quantity": "the gap between the cell's own filled and empty bands, at the undoped lattice, in eV", "methods_and_checks": ["Plane-wave PAW calculations in VASP 6.6.1 (our patched build) of ordered supercells with the undoped lattice, on r²SCAN's structures (with rVV10 in a layered host), with no spin–orbit coupling. Our own script unfolds their bands onto the host's. It's over the k-points that were run, and counts the dopant's own bands. It's negative where they overlap, and isn't given where the carriers are clearly free or a band is partly filled."], "members": [{"member": "1% of the Te sites (2.6×10²⁰ cm⁻³)", "note": "It lowers its site's symmetry to the point group m. Another site or form lies close, and the other methods might prefer it. In r²SCAN, TASK and LAK it has a moment. In r²SCAN, TASK and LAK other states lie between the host's edges, so the cell's own gap is narrower.", "r²SCAN": 0.21, "TASK": 0.342, "LAK": 0.371}, {"member": "1.56% of the Te sites (4.1×10²⁰ cm⁻³)", "note": "Another site or form lies close, and the other methods might prefer it. In TASK it has a moment. In TASK a band edge isn't well defined."}, {"member": "2.08% of the Te sites (5.4×10²⁰ cm⁻³)", "note": "It lowers its site's symmetry to the point group m. Another site or form lies close, and the other methods might prefer it. In r²SCAN, TASK and LAK it has a moment. In r²SCAN, TASK and LAK other states lie between the host's edges, so the cell's own gap is narrower.", "r²SCAN": 0.168, "TASK": 0.256, "LAK": 0.347}, {"member": "6.25% of the Te sites (1.6×10²¹ cm⁻³)", "note": "It lowers its site's symmetry to the point group m. Another site or form lies close, and the other methods might prefer it. In HSE06, r²SCAN, TASK and LAK it has a moment. In r²SCAN its carriers are neither clearly free nor clearly bound. In HSE06, r²SCAN, TASK and LAK a band edge isn't well defined.", "HSE06": 0.672, "r²SCAN": 0.015, "TASK": 0.17, "LAK": 0.256}], "agreement": {"margin": 0.01, "all methods": {"on_each_member's_sign": {"agree": 3, "disagree": 0}, "on_each_pair's_order": {"agree": 3, "disagree": 0}}, "TASK against r²SCAN": {"on_each_member's_sign": {"agree": 3, "disagree": 0}, "on_each_pair's_order": {"agree": 3, "disagree": 0}, "mean_difference": 0.125, "mean_absolute_difference_as_percent_of_the_mean_size": 95.4, "mean_absolute_difference_in_changes_between_members_as_percent_of_their_mean_size": 34.4}, "LAK against r²SCAN": {"on_each_member's_sign": {"agree": 3, "disagree": 0}, "on_each_pair's_order": {"agree": 3, "disagree": 0}, "mean_difference": 0.194, "mean_absolute_difference_as_percent_of_the_mean_size": 147.8, "mean_absolute_difference_in_changes_between_members_as_percent_of_their_mean_size": 41.0}}}, {"quantity": "the change in the gap between the host's band edges, at the undoped lattice, in eV", "methods_and_checks": ["Plane-wave PAW calculations in VASP 6.6.1 (our patched build) of ordered supercells with the undoped lattice, on r²SCAN's structures (with rVV10 in a layered host), with no spin–orbit coupling. Our own script unfolds their bands onto the host's. None of these functionals has the carriers' dynamical screening, which narrows a real doped crystal's gap, and only the hybrid has part of their exchange. The gap's narrowing by carriers missed our check: for Si in β-Ga₂O₃ and Zn in GaAs, HSE06 gave only about 12% of that inferred from measurements, and the meta-GGAs about 5%. For 11 isovalent dopants in tetrahedral hosts and In₂O₃, HSE06's change of gap, with the lattice free, always had the measured sign, and a median error of 0.02 eV, or 18% (15 to 34% in the meta-GGAs). It missed our check on the differences between one host's dopants. The array's shape matters. For 147 dopants in two shapes of cell, scaled to one concentration, r²SCAN's change of gap differed by a median of 0.012 eV (28% of it), and for one in ten by over 0.04 eV, or more than its own size. The edges are the host's own, at Γ and at 0.58 of the way from Γ to K, and each is the mean of any states that the dopant splits, at one k-point of the cell. Its own states, a split-off one or another valley may lie further into the gap."], "members": [{"member": "1% of the Te sites (2.6×10²⁰ cm⁻³)", "note": "It lowers its site's symmetry to the point group m. Another site or form lies close, and the other methods might prefer it. In r²SCAN, TASK and LAK it has a moment. In r²SCAN, TASK and LAK other states lie between the host's edges, so the cell's own gap is narrower.", "r²SCAN": 0.006, "TASK": 0.002, "LAK": 0.009}, {"member": "1.56% of the Te sites (4.1×10²⁰ cm⁻³)", "note": "Another site or form lies close, and the other methods might prefer it. In TASK it has a moment. In TASK a band edge isn't well defined.", "r²SCAN": -0.019, "LAK": -0.019}, {"member": "2.08% of the Te sites (5.4×10²⁰ cm⁻³)", "note": "It lowers its site's symmetry to the point group m. Another site or form lies close, and the other methods might prefer it. In r²SCAN, TASK and LAK it has a moment. In r²SCAN, TASK and LAK other states lie between the host's edges, so the cell's own gap is narrower.", "r²SCAN": 0.001, "TASK": 0.003, "LAK": 0.01}, {"member": "6.25% of the Te sites (1.6×10²¹ cm⁻³)", "note": "It lowers its site's symmetry to the point group m. Another site or form lies close, and the other methods might prefer it. In HSE06, r²SCAN, TASK and LAK it has a moment. In r²SCAN its carriers are neither clearly free nor clearly bound. In HSE06, r²SCAN, TASK and LAK a band edge isn't well defined."}], "agreement": {"margin": 0.01, "all methods": {"on_each_member's_sign": {"agree": 1, "disagree": 0, "too_close_to_tell": 2}, "on_each_pair's_order": {"agree": 2, "disagree": 0, "too_close_to_tell": 1}}, "LAK against r²SCAN": {"on_each_member's_sign": {"agree": 1, "disagree": 0, "too_close_to_tell": 2}, "on_each_pair's_order": {"agree": 2, "disagree": 0, "too_close_to_tell": 1}, "mean_difference": 0.004, "mean_absolute_difference_as_percent_of_the_mean_size": null, "mean_absolute_difference_in_changes_between_members_as_percent_of_their_mean_size": 36.0}, "TASK against r²SCAN": {"on_each_member's_sign": {"agree": 0, "disagree": 0, "too_close_to_tell": 2}, "on_each_pair's_order": {"agree": 0, "disagree": 0, "too_close_to_tell": 1}, "mean_difference": -0.001, "mean_absolute_difference_as_percent_of_the_mean_size": null, "mean_absolute_difference_in_changes_between_members_as_percent_of_their_mean_size": null}}}, {"quantity": "the change in the gap once the lattice is free, in eV", "methods_and_checks": ["Plane-wave PAW calculations in VASP 6.6.1 (our patched build) of ordered supercells with the undoped lattice, on r²SCAN's structures (with rVV10 in a layered host), with no spin–orbit coupling. Our own script unfolds their bands onto the host's. None of these functionals has the carriers' dynamical screening, which narrows a real doped crystal's gap, and only the hybrid has part of their exchange. The gap's narrowing by carriers missed our check: for Si in β-Ga₂O₃ and Zn in GaAs, HSE06 gave only about 12% of that inferred from measurements, and the meta-GGAs about 5%. For 11 isovalent dopants in tetrahedral hosts and In₂O₃, HSE06's change of gap, with the lattice free, always had the measured sign, and a median error of 0.02 eV, or 18% (15 to 34% in the meta-GGAs). It missed our check on the differences between one host's dopants. The array's shape matters. For 147 dopants in two shapes of cell, scaled to one concentration, r²SCAN's change of gap differed by a median of 0.012 eV (28% of it), and for one in ten by over 0.04 eV, or more than its own size. The edges are the host's own, at Γ and at 0.58 of the way from Γ to K, and each is the mean of any states that the dopant splits, at one k-point of the cell. Its own states, a split-off one or another valley may lie further into the gap. To that is added the undoped host's change of gap, in r²SCAN+rVV10, under the strain that would free the doped cell."], "members": [{"member": "1% of the Te sites (2.6×10²⁰ cm⁻³)", "note": "It lowers its site's symmetry to the point group m. Another site or form lies close, and the other methods might prefer it. In r²SCAN, TASK and LAK it has a moment. In r²SCAN, TASK and LAK other states lie between the host's edges, so the cell's own gap is narrower.", "r²SCAN": 0.004, "TASK": 0.0, "LAK": 0.007}, {"member": "2.08% of the Te sites (5.4×10²⁰ cm⁻³)", "note": "It lowers its site's symmetry to the point group m. Another site or form lies close, and the other methods might prefer it. In r²SCAN, TASK and LAK it has a moment. In r²SCAN, TASK and LAK other states lie between the host's edges, so the cell's own gap is narrower.", "r²SCAN": -0.005, "TASK": -0.003, "LAK": 0.004}, {"member": "6.25% of the Te sites (1.6×10²¹ cm⁻³)", "note": "It lowers its site's symmetry to the point group m. Another site or form lies close, and the other methods might prefer it. In HSE06, r²SCAN, TASK and LAK it has a moment. In r²SCAN its carriers are neither clearly free nor clearly bound. In HSE06, r²SCAN, TASK and LAK a band edge isn't well defined."}], "agreement": {"margin": 0.01, "all methods": {"on_each_member's_sign": {"agree": 0, "disagree": 0, "too_close_to_tell": 2}, "on_each_pair's_order": {"agree": 0, "disagree": 0, "too_close_to_tell": 1}}, "TASK against r²SCAN": {"on_each_member's_sign": {"agree": 0, "disagree": 0, "too_close_to_tell": 2}, "on_each_pair's_order": {"agree": 0, "disagree": 0, "too_close_to_tell": 1}, "mean_difference": -0.001, "mean_absolute_difference_as_percent_of_the_mean_size": null, "mean_absolute_difference_in_changes_between_members_as_percent_of_their_mean_size": null}, "LAK against r²SCAN": {"on_each_member's_sign": {"agree": 0, "disagree": 0, "too_close_to_tell": 2}, "on_each_pair's_order": {"agree": 0, "disagree": 0, "too_close_to_tell": 1}, "mean_difference": 0.006, "mean_absolute_difference_as_percent_of_the_mean_size": null, "mean_absolute_difference_in_changes_between_members_as_percent_of_their_mean_size": null}}}, {"quantity": "the lattice's mean linear strain over the dopants' density, in Å³", "methods_and_checks": ["r²SCAN+rVV10 in VASP 6.6.1 (our patched build): the stress of an ordered supercell, relaxed at the undoped lattice, over the host's stiffness. Against measured lattices, for 17 dopants in Si, Ge, diamond, GaAs, GaSb and two oxides, the median error in the strain over the dopants' density was 0.25 Å³, or 9%, with every sign right, which passed our check. In those oxides, Nb's in SrTiO₃ was 1% too large, and Sn's in In₂O₃ 37% too small. It has no layered host."], "members": [{"member": "1% of the Te sites (2.6×10²⁰ cm⁻³)", "note": "It lowers its site's symmetry to the point group m. Another site or form lies close, and the other methods might prefer it. In r²SCAN, TASK and LAK it has a moment. In r²SCAN, TASK and LAK other states lie between the host's edges, so the cell's own gap is narrower.", "r²SCAN+rVV10": -0.33}, {"member": "2.08% of the Te sites (5.4×10²⁰ cm⁻³)", "note": "It lowers its site's symmetry to the point group m. Another site or form lies close, and the other methods might prefer it. In r²SCAN, TASK and LAK it has a moment. In r²SCAN, TASK and LAK other states lie between the host's edges, so the cell's own gap is narrower.", "r²SCAN+rVV10": -0.28}, {"member": "6.25% of the Te sites (1.6×10²¹ cm⁻³)", "note": "It lowers its site's symmetry to the point group m. Another site or form lies close, and the other methods might prefer it. In HSE06, r²SCAN, TASK and LAK it has a moment. In r²SCAN its carriers are neither clearly free nor clearly bound. In HSE06, r²SCAN, TASK and LAK a band edge isn't well defined.", "r²SCAN+rVV10": -0.35}]}, {"quantity": "the strain across c over the dopants' density, in Å³", "methods_and_checks": ["r²SCAN+rVV10 in VASP 6.6.1 (our patched build): the stress of an ordered supercell, relaxed at the undoped lattice, over the host's stiffness. Against measured lattices, for 17 dopants in Si, Ge, diamond, GaAs, GaSb and two oxides, the median error in the strain over the dopants' density was 0.25 Å³, or 9%, with every sign right, which passed our check. In those oxides, Nb's in SrTiO₃ was 1% too large, and Sn's in In₂O₃ 37% too small. It has no layered host."], "members": [{"member": "1% of the Te sites (2.6×10²⁰ cm⁻³)", "note": "It lowers its site's symmetry to the point group m. Another site or form lies close, and the other methods might prefer it. In r²SCAN, TASK and LAK it has a moment. In r²SCAN, TASK and LAK other states lie between the host's edges, so the cell's own gap is narrower.", "r²SCAN+rVV10": 0.35}, {"member": "2.08% of the Te sites (5.4×10²⁰ cm⁻³)", "note": "It lowers its site's symmetry to the point group m. Another site or form lies close, and the other methods might prefer it. In r²SCAN, TASK and LAK it has a moment. In r²SCAN, TASK and LAK other states lie between the host's edges, so the cell's own gap is narrower.", "r²SCAN+rVV10": 0.45}, {"member": "6.25% of the Te sites (1.6×10²¹ cm⁻³)", "note": "It lowers its site's symmetry to the point group m. Another site or form lies close, and the other methods might prefer it. In HSE06, r²SCAN, TASK and LAK it has a moment. In r²SCAN its carriers are neither clearly free nor clearly bound. In HSE06, r²SCAN, TASK and LAK a band edge isn't well defined.", "r²SCAN+rVV10": 0.07}]}, {"quantity": "the strain along c over the dopants' density, in Å³", "methods_and_checks": ["r²SCAN+rVV10 in VASP 6.6.1 (our patched build): the stress of an ordered supercell, relaxed at the undoped lattice, over the host's stiffness. Against measured lattices, for 17 dopants in Si, Ge, diamond, GaAs, GaSb and two oxides, the median error in the strain over the dopants' density was 0.25 Å³, or 9%, with every sign right, which passed our check. In those oxides, Nb's in SrTiO₃ was 1% too large, and Sn's in In₂O₃ 37% too small. It has no layered host."], "members": [{"member": "1% of the Te sites (2.6×10²⁰ cm⁻³)", "note": "It lowers its site's symmetry to the point group m. Another site or form lies close, and the other methods might prefer it. In r²SCAN, TASK and LAK it has a moment. In r²SCAN, TASK and LAK other states lie between the host's edges, so the cell's own gap is narrower.", "r²SCAN+rVV10": -1.69}, {"member": "2.08% of the Te sites (5.4×10²⁰ cm⁻³)", "note": "It lowers its site's symmetry to the point group m. Another site or form lies close, and the other methods might prefer it. In r²SCAN, TASK and LAK it has a moment. In r²SCAN, TASK and LAK other states lie between the host's edges, so the cell's own gap is narrower.", "r²SCAN+rVV10": -1.74}, {"member": "6.25% of the Te sites (1.6×10²¹ cm⁻³)", "note": "It lowers its site's symmetry to the point group m. Another site or form lies close, and the other methods might prefer it. In HSE06, r²SCAN, TASK and LAK it has a moment. In r²SCAN its carriers are neither clearly free nor clearly bound. In HSE06, r²SCAN, TASK and LAK a band edge isn't well defined.", "r²SCAN+rVV10": -1.17}]}]}